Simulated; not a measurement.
{"formula": "Ba2Ca3Al3Ge4", "space_group": "P-62m", "property": "electric field gradients and quadrupole couplings", "method": {"name": "r²SCAN", "program": "dft", "known_error": "In our tests on 74 crystals, 83 quadrupole couplings of various elements lay typically 10% from the measured ones, and within 25% four times in five, though small ones can be far off."}, "notes": ["The gradients are for atoms at rest. Vzz is the tensor's principal value of largest size. A coupling is the size of eQVzz/h, for the isotope's tabulated quadrupole moment Q (Stone, IAEA, INDC(NDS)-0833, 2021). A site's number counts its element's sites in the structure's order."], "caution": "Some of these results are doubtful; see the notes after them.", "values": {"sites": {"Ba": {"Vzz_1e21_V_per_m2": 0.74, "asymmetry": 0.0, "isotope": "137Ba", "quadrupole_coupling_size_MHz": 4.21, "highest_NQR_line_MHz": 2.11}, "Ca": {"Vzz_1e21_V_per_m2": -0.66, "asymmetry": 0.04, "isotope": "43Ca", "quadrupole_coupling_size_MHz": 0.65, "highest_NQR_line_MHz": 0.139}, "Al": {"Vzz_1e21_V_per_m2": -0.88, "asymmetry": 0.89, "Vzz_axis": "along c", "isotope": "27Al", "quadrupole_coupling_size_MHz": 3.11, "highest_NQR_line_MHz": 0.838}, "Ge1": {"Vzz_1e21_V_per_m2": -10.4, "asymmetry": 0.0, "isotope": "73Ge", "quadrupole_coupling_size_MHz": 49.4, "highest_NQR_line_MHz": 8.23}, "Ge2": {"Vzz_1e21_V_per_m2": 1.09, "asymmetry": 0.68, "isotope": "73Ge", "quadrupole_coupling_size_MHz": 5.14, "highest_NQR_line_MHz": 0.824}}}, "structure": {"cell": {"a": 9.407, "c": 4.315}, "sites": [["Ba", "2c", "1/3", "2/3", 0], ["Ca", "3g", 0.2434, 0, 0.5], ["Al", "3f", 0.7312, 0, 0], ["Ge", "1a", 0, 0, 0], ["Ge", "3g", 0.594, 0, 0.5]], "relaxed_in": "r²SCAN", "starting_structure": "a calculated one, made by putting other elements into a structure from the Materials Project or the Crystallography Open Database and relaxing it with the learned potential PET-OMat"}, "ground_state": {"method": "r²SCAN", "program": "dft", "energy_above_hull_meV_per_atom": 21, "magnetic_order": "none"}, "notes_on_the_results": {"notes": ["By Löwdin's projections, Al's p orbital along the axis of Vzz holds 0.73 electrons, and the two across it 0.78 each on average. These counts move charge from anions to cations, so they compare only between sites with like neighbours, and to about 0.03 electron. In our tests an imbalance of under 0.2 electron followed the gradient poorly.", "At Ba, Ca, Ge1 and Ge2, a coarser mesh of k-points may change the gradient by up to a quarter, or by 0.04 × 10²¹ V/m² where it is small.", "Where the asymmetry is near 1, Vzz's sign and axis say little."]}, "run_times": {"this_property": ["r²SCAN single point with electric field gradients (12 atoms, 735 k-points): 17 s on 16 vCPUs (AMD EPYC).", "r²SCAN single point with electric field gradients (12 atoms, 324 k-points): 32 s on 4 vCPUs (AMD EPYC).", "r²SCAN single point (12 atoms, 324 k-points): 45 s on 4 vCPUs (AMD EPYC).", "Together these used 9.7 vCPU-minutes."]}}